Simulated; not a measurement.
{"formula": "ScGeSbO6", "space_group": "P4_2nm", "property": "point defect", "of": {"defect": "interstitial H"}, "method": {"name": "r²SCAN supercell at one k-point, searched from several starting structures in PBEsol, corrected for its size, and set against HSE06's band edges", "program": "VASP 6.6.1, with our DFT code for the band edges and the permittivity, and pydefect 0.10.1 for the correction"}, "notes": ["Charges from +1 to −1 were calculated, in a supercell of 90 atoms whose images lie 10.3 Å apart. There, at one mean-value k-point, away from Γ, VASP relaxed eleven defect structures with PBEsol, and then, with r²SCAN, the best at each charge that the defect held. A relaxation stops, often at its first step in the second functional, once it is predicted to gain under 4 meV more in the first or 8 meV in the second, and that gain is counted. One that runs out of steps may have up to 50 meV left. The size correction (after Kumagai and Oba) uses a static permittivity of 12.4 to 14.9 by axis.", "Only its likeliest places were calculated, so a lower one may have been missed. Only the nearest neighbours are listed, so longer bonds may be left out. HSE06 often makes so wide a gap too narrow, by a few tenths of an eV or, in the widest, by over 2 eV, so levels may lie further from one edge or both than is given, and one just inside the true gap may be missed. The edges' error also passes into the formation energies of charged states, and of those with a shallow or localised carrier.", "The remaining notes are on the crystal's structure and ground state.", "The gap in r²SCAN is typically 20 to 30% too narrow, by our tests."], "caution": "Some of these results are doubtful; see the notes after them.", "structure": {"cell": {"a": 4.631, "c": 9.16}, "sites": [["Sc", "2a", 0, 0, 0], ["Ge", "2a", 0, 0, 0.332], ["Sb", "2a", 0, 0, 0.6668], ["O", "4c", 0.184, 0.184, 0.4934], ["O", "4c", 0.1955, 0.1955, 0.1784], ["O", "4c", 0.2069, 0.2069, 0.8257]], "relaxed_in": "r²SCAN", "starting_structure": "a calculated one from the Alexandria database"}, "values": {"host_band_gap_eV": 3.79, "stable_charges": [1, 0], "further_charges_may_be_stable": true, "transition_levels": [{"charges": "+1/0", "above_valence_band_eV": null, "below_conduction_band_eV": null}], "formation_energy_with_fermi_level_at_valence_band_top_eV": {"+1": -1.86, "0": null, "-1": 5.32}, "formation_energy_with_fermi_level_in_mid_gap_eV": 0.04, "growth_for_these_energies": {"favours_the_defect": "most", "chemical_potentials_from_elements_at_0_K_eV": {"H": -0.71}, "in_equilibrium_with": ["H₂ gas at 1000 K and 1 bar"]}, "unpaired_electrons": {"+1": 0, "0": 1}}, "ground_state": {"method": "r²SCAN", "program": "our DFT code", "energy_above_hull_meV_per_atom": 48, "magnetic_order": "none"}, "notes_on_the_results": {"notes": ["Aligned by the mean electrostatic potential, HSE06's valence-band top lies 0.85 eV below r²SCAN's, and its conduction-band bottom 0.33 eV above r²SCAN's, whose gap is 2.61 eV with the supercell's settings. These values leave out spin–orbit coupling, which hardly changes the ground state's gap. Unless it is said below, a deep level stays put while those edges move, so its depth changes by that edge's shift.", "It isn't known whether the defect can turn negative.", "At a charge of +1, it has 1 O at 1.00 Å. At a charge of 0 the defect has the localised electron. 32% of its orbital is on one Sb, with 45% in all on five O nearby. The Sb's 6 bonds to O, of 1.95 to 2.11 Å, lengthen by between 0.04 and 0.26 Å. Another bond of 2.10 Å, between one Ge and one O, shortens by 0.16 Å.", "At a charge of −1 it or the atoms near it can rearrange, but the best such structure that was found misses being stable by 0.06 eV where it comes nearest: it has 1 O at 0.99 Å.", "The following capture's numbers are only for information, and aren't settled, since the energy of one of its two charges isn't. At a charge of 0 the defect can capture a hole from the valence-band top, which frees 3.33 eV. The atoms then move, by 2.0 amu^½ Å in mass-weighted distance, and give 1.34 eV to phonons, so the emission peaks at 1.98 eV. Of that relaxation, 0.31 eV is the correction for the cell's size, mostly for the ions' polarisation beyond it. The motion and its forces are only those within the cell. By the forces that set off that motion, the phonons' mean energy is 72 meV, and so the Huang–Rhys factor is 19. That makes the band 0.73 eV wide at half its height in the cold, and 0.78 eV at 300 K. The two states' parabolas cross 0.73 eV up, which is the classical barrier to capture without light. Any error in HSE06's gap passes into these energies.", "At a charge of 0 the electron is loosely trapped. In our tests such ones came out up to 1.1 eV deeper than in HSE06, so that charge's energy and levels aren't settled.", "These numbers aren't settled, and are only for information. With the Fermi level at the valence-band top, the formation energy came out at 1.47 eV at a charge of 0. A localised carrier's energy is from an orbital of the distorted cell without it, and moves with its band edge from r²SCAN to HSE06. Counted from the valence-band top, the runs put the level (+1/0) at 3.33 eV.", "H₂ is taken as no richer than at 1000 K and 1 bar, and all else is at 0 K. Steam and hydrogen's other gaseous compounds are counted only as solids at 0 K, so in a crystal that hydrogen reduces easily the true formation energy is higher. With the Fermi level less than 1.86 eV above the valence-band top its energy is below zero, so it would form until it had pushed the Fermi level back.", "The remaining notes are on the crystal's structure and ground state.", "The crystal lies 48 meV per atom above another structure of this formula, one from our own calculations in space group P321."], "on_the_method": {"known_error": "This sort of defect wasn't checked systematically, but donors' levels deeper than 0.1 eV were 0.4 eV from measured ones on average, and anion vacancies' 0.6 eV; formation energies were 0.5 eV off for Schottky and Frenkel pairs, nearly all in halides, and a like calculation of neutral oxygen vacancies was 0.8 eV off."}}, "run_times": {"this_property": ["Our DFT code, r²SCAN single point (18 atoms, 75 k-points): 6 s on 4 vCPUs (AMD EPYC).", "Our DFT code, HSE06 single point (18 atoms, 75 k-points): 30 s on 16 vCPUs (AMD EPYC).", "Our DFT code, r²SCAN single point with band energies (18 atoms, 128 k-points, bands at 4 k-points): 9 s on 4 vCPUs (AMD EPYC).", "Our DFT code, r²SCAN DFPT Γ-point phonons, permittivity and Born charges with their ground state (18 atoms, 64 k-points, further k-points of its own for the field's response): 41 s on 16 vCPUs (AMD EPYC).", "pydefect, finite-size charge corrections, 17 runs: 2 to 3 s each on 4 vCPUs, summing to 37 s.", "Its runs, timed or not, include those on the perfect crystal, and any on an element, but not those behind its hull of competing phases."]}}